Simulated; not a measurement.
{"formula": "Ba3Si2B6O16", "space_group": "P-1", "property": "point defect", "of": {"defect": "Be on B's site", "site": ["B", "2i", 0.3167, 0.7597, 0.296]}, "method": {"name": "HSE06 supercell at one k-point, with the atoms held where r²SCAN left them after a search in PBEsol, and corrected for its size", "program": "VASP 6.6.1, with our DFT code for the band gap and the permittivities, and pydefect 0.10.1 for the correction"}, "notes": ["This Be has no valence electron left to give once the defect's charge is −1, so at +1 the further holes are on the host's atoms. Only the nearest neighbours are listed, so longer bonds may be left out.", "The remaining notes are on the crystal's structure and ground state.", "The gap in r²SCAN is typically 20 to 30% too narrow, by our tests."], "caution": "Some of these results are doubtful; see the notes after them.", "structure": {"cell": {"a": 5.032, "b": 7.572, "c": 8.547, "alpha": 77.17, "beta": 77.73, "gamma": 87.36}, "sites": [["Ba", "1a", 0, 0, 0], ["Ba", "2i", 0.1211, 0.5798, 0.7341], ["Si", "2i", 0.2589, 0.1738, 0.5595], ["B", "2i", 0.3167, 0.7597, 0.296], ["B", "2i", 0.469, 0.3047, 0.9755], ["B", "2i", 0.4787, 0.0916, 0.253], ["O", "2i", 0.0287, 0.7267, 0.3888], ["O", "2i", 0.2003, 0.3242, 0.9943], ["O", "2i", 0.2786, 0.972, 0.6724], ["O", "2i", 0.2847, 0.1783, 0.3665], ["O", "2i", 0.3551, 0.6391, 0.1784], ["O", "2i", 0.3655, 0.9451, 0.2048], ["O", "2i", 0.4041, 0.7715, 0.8954], ["O", "2i", 0.4987, 0.7057, 0.4147]], "relaxed_in": "r²SCAN", "starting_structure": "a measured one from the Crystallography Open Database"}, "values": {"host_band_gap_eV": 7.37, "stable_charges": [1, 0, -1], "transition_levels": [{"charges": "+1/0", "above_valence_band_eV": 0.17, "below_conduction_band_eV": 7.2}, {"charges": "0/-1", "above_valence_band_eV": 0.98, "below_conduction_band_eV": 6.39}]}, "ground_state": {"method": "r²SCAN", "program": "our DFT code", "energy_above_hull_meV_per_atom": 0, "magnetic_order": "none"}, "notes_on_the_results": {"notes": ["Charges from +1 to −1 were calculated, in a supercell of 108 atoms whose images lie 10.6 Å apart. There, at one mean-value k-point, away from Γ, VASP relaxed eleven defect structures with PBEsol, and then, with r²SCAN, the best at each charge that the defect held. A relaxation stops, often at its first step in the second functional, once it is predicted to gain under 4 meV more in the first or 8 meV in the second, and that gain is counted. One that runs out of steps may have up to 50 meV left. The size correction (after Kumagai and Oba) uses a static permittivity of 7.6 to 8.7 by axis. Of three sites it is on the one that is lowest at a charge of −1, by 0.19 and 1.10 eV in PBEsol. Its other charges were started only there, and on another site its levels may differ.", "VASP then ran HSE06 on three of the defect's structures and on the perfect cell, with the atoms held. Those are the states that were stable in r²SCAN or might become so, and the hybrid hasn't tested any other charge. The valence-band top is the perfect cell's highest level, moved by r²SCAN's step from its k-point to the true top, and the gap of 7.4 eV is HSE06's by our DFT code.", "As the Fermi level rises through the gap, the defect's charge goes from +1 to 0, then −1. (+1/0) lies 0.17 eV above the valence-band top and 7.20 eV below the conduction-band bottom. (0/−1) lies 0.98 eV above the valence-band top and 6.39 eV below the conduction-band bottom.", "Counting from the valence-band top, the study from r²SCAN's energies, in the same gap, has (0/−1) at 1.20 eV.", "At a charge of −1, it has 4 O at 1.60 to 1.64 Å, where B had 4 O at 1.45 to 1.50 Å. At a charge of 0, with one unpaired electron and 89% of the atoms' spin on two O, it has 4 O at 1.57 to 1.72 Å, where B had 4 O at 1.45 to 1.50 Å. At a charge of +1, it has 4 O at 1.52 to 1.70 Å, where B had 4 O at 1.45 to 1.50 Å, and lies 0.4 Å off the site, and one O atom has moved 0.8 Å off its site, and two O have formed a bond of 1.54 Å.", "At a charge of +1, HSE06 leaves a force of 0.8 eV/Å, net of any in the perfect cell, on an atom, so that state might gain up to some tenths of an eV by relaxing.", "In the study in r²SCAN, the last hole at a charge of +1 is bound hardly more deeply, if at all, than one that traps itself in the perfect crystal, which gains 1.07 eV with its self-interaction avoided. So it may belong or pass to the host, and that charge may not be stable. HSE06 often makes so wide a gap too narrow, by a few tenths of an eV or, in the widest, by over 2 eV, so levels may lie further from one edge or both than is given, and one just inside the true gap may be missed."], "on_the_method": {"known_error": "Only two deep acceptors' levels were checked, which were 0.06 and 0.13 eV deeper than measured."}}, "run_times": {"this_property": ["Our DFT code, r²SCAN single point (27 atoms, 36 k-points): 5 s on 16 vCPUs (AMD EPYC).", "Our DFT code, HSE06 single point with band energies (27 atoms, 24 k-points, bands at 3 k-points): 3.8 min on 16 vCPUs (Intel Xeon).", "Our DFT code, r²SCAN single point with band energies (27 atoms, 72 k-points, bands at 4 k-points): 12 s on 16 vCPUs (Intel Xeon).", "Our DFT code, r²SCAN DFPT Γ-point phonons, permittivity and Born charges with their ground state (27 atoms, 36 k-points, further k-points of its own for the field's response): 5 s on one H100 GPU.", "pydefect, finite-size charge corrections, 12 runs: 2 to 3 s each on 4 vCPUs, summing to 27 s.", "Its runs, timed or not, include those on the perfect crystal, and the semilocal search for the defect's structures."]}}